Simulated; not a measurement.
{"formula": "NaLi2CuBr4", "space_group": "I-42m", "property": "point defect", "of": {"defect": "interstitial Br"}, "method": {"name": "r²SCAN+rVV10 supercell at one k-point, searched from several starting structures in PBEsol, corrected for its size, and set against HSE06's band edges", "program": "VASP 6.6.1, with our DFT code for the band edges and the permittivity, and pydefect 0.10.1 for the correction"}, "notes": ["Charges from +3 to −1 were calculated, in a supercell of 48 atoms whose images lie 11.1 Å apart. There, at one mean-value k-point, away from Γ, VASP relaxed 15 defect structures with PBEsol, and then, with r²SCAN+rVV10, the best at each charge that the defect held. A relaxation stops, often at its first step in the second functional, once it is predicted to gain under 4 meV more in the first or 8 meV in the second, and that gain is counted. One that runs out of steps may have up to 50 meV left. The size correction (after Kumagai and Oba) uses a static permittivity of 4.7.", "Only its likeliest places were calculated, so a lower one may have been missed. Only the nearest neighbours are listed, so longer bonds may be left out.", "The remaining notes are on the crystal's structure and ground state.", "r²SCAN binds monovalent Cu in halides too weakly against divalent Cu and the metal, by 0.3 to 0.5 eV for each Cu atom in our tests against measurement. So it makes the real CuCl, CuBr and CuI unstable, and halides with less Cu too stable.", "r²SCAN+rVV10 puts Cu's and Ag's filled d levels too high, so such a compound's gap is typically 1 to 2 eV too narrow, and can close."], "caution": "Some of these results are doubtful; see the notes after them.", "values": {"stable_charges": null, "transition_levels": null, "formation_energy_with_fermi_level_at_valence_band_top_eV": null, "formation_energy_with_fermi_level_in_mid_gap_eV": null}, "structure": {"cell": {"a": 6.039, "c": 11.353}, "sites": [["Na", "2a", 0, 0, 0], ["Li", "4d", 0, 0.5, 0.25], ["Cu", "2b", 0, 0, 0.5], ["Br", "8i", 0.2263, 0.2263, 0.3675]], "relaxed_in": "r²SCAN+rVV10", "starting_structure": "a calculated one from the Alexandria database"}, "ground_state": {"method": "r²SCAN+rVV10", "program": "our DFT code", "energy_above_hull_meV_per_atom": 66, "magnetic_order": "none"}, "notes_on_the_results": {"notes": ["The band edges are HSE06's, by our DFT code, 4.0 eV apart. Aligned by the mean electrostatic potential, HSE06's valence-band top lies 1.13 eV below r²SCAN+rVV10's, and its conduction-band bottom 0.26 eV above r²SCAN+rVV10's, whose gap is 2.64 eV with the supercell's settings. Unless it is said below, a deep level stays put while those edges move, so its depth changes by that edge's shift.", "The defect's levels aren't settled, since at a charge of +3, +1, 0 and −1 the whole cell rearranged. Started from the same rearrangement, the perfect supercell gains nothing that matters in PBEsol, so the rearrangement is the defect's own, and reaches too far for this cell.", "The study goes on without counting those runs of the defect, so none of the numbers below is settled. That leaves no calculated state at a charge of +3, 0 and −1, though one there may be stable. It may lie far lower, so any formation energy below may be far too high, and any charge beyond those that were calculated is a guess. As the Fermi level rises through the gap, the defect's charge goes from +1 to 0. (+1/0) isn't settled: at a charge of 0, a state that holds its electron may be missing. It isn't known whether the defect can turn negative.", "At a charge of +1, it has 2 Br at 2.66 to 2.70 Å and 1 Na at 2.83 Å, and one Na atom has moved 1.6 Å away from it.", "Formation energy, not settled: 3.21 eV with the Fermi level in mid-gap (1.19 eV at the valence-band top and 5.00 eV or less at the conduction-band bottom), with a chemical potential, counted from the element at 0 K, of −0.71 eV for Br, in equilibrium with elemental Cu and solid Cu₃Br₄ from OQMD. By these energies the crystal can't form from Br₂ at 1000 K and 1 bar (−1.08 eV for Br), so, of the growths that its competing phases allow, the one that needs the least of that gas is taken, whether or not it is the best. These energies put the crystal 66 meV per atom above its competing phases of other formulas, so it is taken as level with them, which narrows the chemical potentials' range or fixes them.", "At a charge of +3, +1, 0 and −1 at least one starting structure didn't settle, or rearranged the whole cell, and is left out. Not every starting structure settled in the search for a distortion that traps an electron at a charge of +1, so a lower state at a charge of 0 may have been missed.", "These further numbers aren't settled. States at a charge of 0 and −1 aren't counted, since the whole cell rearranged. If they are counted, then by r²SCAN+rVV10's own states, at +1, 0 and −1, (+1/0) lies 0.45 eV above the valence-band top, and (0/−1) lies 0.92 eV above the valence-band top. The formation energy in mid-gap is then 0.55 eV, under the conditions of growth that favour the defect most."], "on_the_method": {"known_error": "This sort of defect wasn't checked systematically, but donors' levels deeper than 0.1 eV were 0.4 eV from measured ones on average, and anion vacancies' 0.6 eV; formation energies were 0.5 eV off for Schottky and Frenkel pairs, nearly all in halides, and a like calculation of neutral oxygen vacancies was 0.8 eV off."}}, "run_times": {"this_property": ["Our DFT code, r²SCAN single point, 2 runs (8 atoms): 10 s (75 k-points) and 13 s (200 k-points) on 4 vCPUs (Intel Xeon).", "Our DFT code, r²SCAN single point with band energies, 3 runs (8 atoms): from 11 s (75 k-points, bands at 3 k-points) to 16 s (75 k-points, bands at 49 k-points) on 4 vCPUs (Intel Xeon), summing to 40 s.", "Our DFT code, HSE06 single point (8 atoms, 75 k-points): 33 s on 16 vCPUs (Intel Xeon).", "Our DFT code, r²SCAN DFPT Γ-point phonons, permittivity and Born charges with their ground state (8 atoms, 75 k-points, further k-points of its own for the field's response): 25 s on 16 vCPUs (Intel Xeon).", "pydefect, finite-size charge corrections, 22 runs: 2 to 4 s each on 4 vCPUs (Intel Xeon), summing to 49 s.", "Its runs, timed or not, include those on the perfect crystal, and any on an element, but not those behind its hull of competing phases."]}}